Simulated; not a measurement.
{"formula": "RbPuF6", "space_group": "R-3", "property": "refractive index and optical absorption", "method": {"name": "r²SCAN by independent particles, moved to HSE06's gap, without excitons, local fields, phonons or spin–orbit coupling", "program": "dft", "known_error": "We have no test on magnets, and in our tests on 54 other crystals with direct gaps over 1.2 eV, it missed the refractive index measured below the gap by 3% on average."}, "notes": ["Spin–orbit coupling, which is left out, splits a partly filled f shell, and may change the gap and this spectrum markedly.", "The onsets share the error of HSE06's gap. We have no test on such magnets, and in our tests on four magnetic dioxides of actinides HSE06 missed the measured gap by 0.3 eV on average.", "Coordinates of k are in the reciprocal axes of the conventional cell.", "The remaining notes are on the crystal's structure and ground state.", "A partly filled 5f shell has several states in r²SCAN, and a calculation can end in one that is up to 0.1 eV per atom above the lowest, with another gap and another ranking of the magnetic orders.", "r²SCAN puts the filled 5f levels of plutonium too high and the empty ones too low, so the real gap may be much wider than r²SCAN's, as it was by 1.5 to 2 eV in our tests of three dioxides.", "r²SCAN can choose the wrong magnetic order, or give one to a crystal that really has none."], "caution": "Some of these results are doubtful; see the notes after them.", "structure": {"cell": {"a": 7.728, "c": 7.899}, "sites": [["Rb", "3a", 0, 0, 0], ["Pu", "3b", 0, 0, 0.5], ["F", "18f", 0.0513, 0.233, 0.6587]], "relaxed_in": "r²SCAN", "starting_structure": "a calculated one from the Alexandria database"}, "values": {"refractive_index_at_long_wavelengths": 1.56, "electronic_permittivity": 2.44, "refractive_index_at_589_nm": 1.58, "refractive_index_at_589_nm_by_polarisation": {"across c": 1.57, "along c": 1.6}, "birefringence_at_long_wavelengths": 0.03, "birefringence_at_589_nm": 0.032, "abbe_number": 50, "onset_of_direct_absorption_at_1_per_μm_eV": 3.86, "onset_above_band_gap_eV": 0.08, "onset_of_direct_absorption_at_10_per_μm_eV": 6.34, "direct_absorption_at_589_nm_per_μm": 0, "efficiency_of_an_ideal_solar_cell_0.5_μm_thick_by_direct_absorption_percent": 0.1}, "ground_state": {"method": "r²SCAN", "program": "dft", "energy_above_hull_meV_per_atom": 0, "magnetic_order": "ferromagnetic", "kind_of_order_is_decided_in_this_method": false}, "notes_on_the_results": {"notes": ["Every transition is moved up by 2.15 eV, which makes the least direct gap 3.78 eV, as in HSE06. That is also its band gap.", "The transition across r²SCAN's least direct gap, at the zone-boundary point k = (0.5, 0, 0.5), is forbidden or nearly so: its Kane energy 2|p|²/m is under 0.01 eV. No transition at that point up to 3.0 eV higher has a mean Kane energy of 1 eV.", "Some polarisation reaches 1 per μm at 3.84 eV, and each has done so by 4.51 eV. But they don't all reach it at once until 4.74 eV. By axis, it is first reached at 3.84 eV across c and 4.51 eV along c.", "Up to 11 eV, the mean ε₂, smoothed by 0.1 eV, has 5 peaks, of which the lowest in energy and the most prominent are 0.78 at 6.5 eV, 3.6 at 7.6 eV, 4.5 at 8.6 eV and 2.6 at 9.6 eV.", "The shift exceeds the gap that it corrects, so the strength of the absorption near the edge is uncertain. Where that absorption is strong, the index is uncertain too, even at long wavelengths. In a magnet one shift for all transitions is crude, and those within an ion's own shell, which colour many such crystals, are missing. With Pu, spin–orbit coupling could lower the edge by anything from almost nothing to about 1.2 eV, and no value from this spectrum is corrected for that. If p, d or f levels of Pu form a band edge, spin–orbit coupling mixes them, which can brighten a weak or forbidden transition, though not one that parity forbids, and can shrink the spread between polarisations. r²SCAN misplaces the f levels of Pu, so the transitions from or to them are unreliable.", "The remaining notes are on the crystal's structure and ground state.", "The ground state's moments on plutonium are the spins alone, without the orbital moments that spin–orbit coupling brings. The real moments on plutonium, and their order, may be quite different, or they may vanish.", "The magnetic order is undecided, since the lowest states are too close to rank with confidence."]}, "run_times": {"this_property": ["HSE06 single point with band energies, 3 runs (8 atoms, 54 k-points, bands at 2 k-points, spin-polarised): 56 s to 10 min each on 16 vCPUs, summing to 15 min.", "PBEsol+U single point, 4 runs (8 atoms, 3×3×3 k-mesh, spin-polarised): 4 to 12 s each on 4 vCPUs (AMD EPYC), summing to 25 s.", "PBEsol+U search for the lowest filling of the orbitals (8 atoms, 3×3×3 k-mesh, spin-polarised, light settings): 93 s on 4 vCPUs (AMD EPYC).", "HSE06 single point with band energies, with its SCF unconverged, 2 runs (8 atoms, 54 k-points, bands at 2 k-points, spin-polarised): 40 s to 1.8 min each on 16 vCPUs (Intel Xeon).", "r²SCAN single point with independent-particle optics, 2 runs (8 atoms, 324 k-points, spin-polarised): 2.4 min (1 k-point for the optics, 25 empty bands) and 6.7 min (41 empty bands, k·p interpolation between the k-points) on 4 vCPUs (AMD EPYC).", "Together these used 5.5 vCPU-hours."]}}